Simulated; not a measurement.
{"formula": "Mn4Pd5Ag", "space_group": "Pmmm", "property": "magnetic moments under pressure", "method": {"name": "r²SCAN, from cells of slightly less and more volume with the shape and atoms relaxed, at 0 K", "program": "dft", "known_error": "In our tests of r²SCAN on three strongly magnetic metals, the net moment's fall with pressure was within 12% of the measured one in two of them, but three times too small in YFe₂, and in 29 crystals whose d ln m/d ln V was 1 or more, another meta-GGA found no magnetic order in half, and typically differed by a factor of two in the rest."}, "notes": ["r²SCAN can give V, Cr or Mn moments that are too large, or that the real metal lacks, and may then make it far too soft. In one test, on ten metals in which a third or more of the atoms were of those elements and had at least 1 μB, three bulk moduli were 24 to 43% below the measured ones, and the rest within 18%.", "The remaining notes are on the crystal's structure and ground state.", "r²SCAN can give a metal moments that are too large, or that the real one lacks, and can choose the wrong order.", "r²SCAN's large moments on Mn made several metals' volumes over 5% too large in our tests."], "caution": "The crystal's structure or ground state is in some doubt; see the notes after the results.", "structure": {"cell": {"a": 2.872, "b": 3.606, "c": 14.501}, "sites": [["Mn", "2q", 0, 0, 0.099], ["Mn", "2q", 0, 0, 0.2979], ["Pd", "1f", 0.5, 0.5, 0], ["Pd", "2t", 0.5, 0.5, 0.1959], ["Pd", "2t", 0.5, 0.5, 0.3903], ["Ag", "1c", 0, 0, 0.5]], "relaxed_in": "r²SCAN", "starting_structure": "a calculated one from the Alexandria database"}, "values": {"log_moment_slope_with_log_volume": 0.36, "hydrostatic_bulk_modulus_GPa": 139}, "ground_state": {"method": "r²SCAN", "program": "dft", "energy_above_hull_meV_per_atom": 5, "magnetic_order": "antiferromagnetic"}, "notes_on_the_results": {"notes": ["With 2% less and more volume (steps of 0.02 in ln V), and the shape and atoms relaxed, in the same magnetic order, the pressure changes by +2.92 and −2.63 GPa, which is a bulk modulus of 139 GPa. Each 1% of volume changes a by 0.38%, b by 0.21% and c by 0.41%.", "The integral of the spin density's size, which is 1.79 μB per atom, changes by −0.74% when squeezed and by +0.71% when stretched, so d ln m/d ln V is 0.36.", "The remaining notes are on the crystal's structure and ground state.", "The crystal's relaxation began in space group P4/mmm with 10 atoms in the primitive cell, and didn't keep that symmetry.", "Against the structure on which the magnetic orders were first compared, the lowest one's relaxation strains the crystal by up to 12.7%."]}, "run_times": {"this_property": ["r²SCAN relaxation in a fixed cell, 8 runs (20 atoms, 308 k-points, spin-polarised): from 65 s (2 steps) to 2.0 min (3 steps) on 16 vCPUs (Intel Xeon), summing to 12 min."]}}